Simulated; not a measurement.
{"material": "amorphous Ti₅₆Ta₁₈Si₁₄Zr₁₂", "family": "amorphous metals", "design": {"base": "Ti", "second": "Ta", "second_percent": 18, "third": "Zr", "third_percent": 12, "fourth": "Si", "fourth_percent": 14}, "nominal_atomic_percent": {"Si": 14.0, "Ta": 18.0, "Ti": 56.0, "Zr": 12.0}, "method": "One cell of this glass, which learned potentials quenched from the melt and DFT then relaxed. One cell's values scatter about the glass's. So fast a quench leaves more disorder than a real glass has, and the composition may really crystallise or unmix. VASP then calculated the cells in r²SCAN at one k-point, without spin. A cell counts as relaxed if no force is over 0.15 eV/Å. For the moduli, our DFT code relaxed the atoms of this cell further, to a tolerance of 0.01 eV/Å, in r²SCAN at one k-point, at VASP's volume and with spin treated as in VASP. No atom moved by more than 0.03 Å. Our DFT code then relaxed the atoms again under each of six strains, at ±1%. A cell gives no moduli if an atom then moves by over 0.15 Å. One k-point is coarse for a metal, so a finer mesh could move the moduli either way. The moduli are Voigt's averages, an upper bound. Neighbours are counted within the mean of their solid-angle shells, and their means are over the atoms. The mean bond length averages each kind of bond's median. The formation energy is from the elements' crystals and molecules, whose runs had their own cutoff and k-meshes, with no correction.", "check_against_measurements": {"summary": "Against measurements on amorphous metals, this method's mean error, and its root-mean-square error in a change, were: density 3% high and 9% (31 cases); Young's modulus 9% low and 17% (58 cases, and 2 with no value). Over amorphous materials of all sorts, they were 1% high and 2% for 50 bond lengths, and 1% high and 13% for 53 coordination numbers. No formation energy or thermal conductivity was compared. Magnetisations were compared almost only for alloys rich in Fe, Co and Ni. The spins start parallel, so a dilute alloy can keep a moment here and really be no ferromagnet, as Co₄₅Y₅₅ did, with 0.12 T. Moduli for which DFT relaxed the atoms under strain, as here, weren't compared with measurements. In those that were, a learned potential proposed how the atoms shift, which relaxes them less fully, and so gives stiffer values. So this record's method is probably further below measured moduli, on average, than that comparison shows.", "properties": {"density": {"bar": "missed, with an error in a change of 9%, against a bar of 5.5% and 80% for predicting no change", "least_change_taken_as_resolved": "10%"}, "Young's modulus": {"bar": "unchecked", "least_change_taken_as_resolved": "22%"}}}, "atoms_in_the_cell": {"Si": 14, "Ta": 18, "Ti": 56, "Zr": 12}, "density_g_per_cm3": 7.001, "youngs_modulus_gpa": 106.032, "mean_coordination": 12.14, "mean_bond_length_angstrom": 2.928, "formation_energy_ev_per_atom": -0.146, "bulk_modulus_gpa": 126.663, "shear_modulus_gpa": 38.968, "failures": [], "structure_from_the_learned_potential": {"cubic_cell_side_angstrom": 12.098, "positions_angstrom": {"Si": [[11.722, 7.744, 6.314], [4.911, 9.087, 10.752], [9.641, 4.719, 7.82], [0.074, 1.545, 8.786], [1.663, 6.624, 5.194], [8.933, 7.898, 11.949], [8.469, 3.432, 11.665], [3.288, 11.089, 2.8], [7.01, 8.327, 4.893], [10.184, 10.264, 3.58], [3.991, 5.396, 11.594], [0.873, 10.347, 0.061], [9.422, 11.597, 11.497], [8.131, 10.791, 7.242]], "Ta": [[3.669, 5.295, 3.758], [12.011, 9.302, 8.353], [5.447, 3.802, 7.828], [2.363, 8.6, 3.538], [9.568, 9.186, 5.933], [8.171, 5.51, 1.073], [0.044, 10.41, 5.438], [3.47, 6.882, 1.567], [2.345, 10.147, 9.965], [8.461, 0.386, 9.181], [2.921, 10.784, 5.336], [7.501, 10.883, 4.184], [9.405, 2.652, 1.891], [11.051, 0.629, 3.333], [5.497, 1.483, 9.292], [4.637, 11.716, 11.021], [0.839, 2.584, 11.201], [10.669, 11.63, 7.723]], "Ti": [[6.04, 5.863, 6.005], [7.827, 3.715, 6.169], [10.972, 4.145, 0.174], [5.272, 3.338, 4.979], [10.13, 7.125, 8.209], [7.52, 4.391, 3.507], [4.051, 2.437, 2.711], [3.501, 9.629, 0.754], [7.539, 1.633, 3.892], [11.714, 7.993, 10.772], [4.412, 2.461, 11.819], [11.568, 7.969, 3.721], [4.739, 6.298, 8.998], [10.243, 1.905, 10.559], [8.716, 11.93, 1.914], [5.35, 4.729, 1.572], [10.856, 6.805, 1.15], [1.066, 8.036, 1.099], [10.527, 9.755, 0.867], [7.385, 5.699, 8.338], [0.063, 1.334, 5.863], [6.295, 4.533, 10.744], [5.901, 7.145, 0.202], [2.067, 3.464, 4.761], [3.322, 5.107, 6.618], [10.221, 5.225, 3.081], [11.808, 11.53, 10.273], [1.148, 5.573, 11.579], [5.749, 10.28, 6.18], [1.392, 3.262, 7.465], [5.995, 6.795, 3.057], [7.245, 8.275, 7.488], [7.249, 1.059, 11.513], [11.438, 0.652, 0.734], [1.406, 11.629, 7.665], [0.715, 10.577, 2.631], [2.1, 8.891, 6.824], [4.496, 8.809, 8.245], [10.077, 2.905, 4.619], [4.898, 0.325, 4.489], [9.502, 0.116, 5.433], [3.528, 1.692, 6.724], [6.417, 10.613, 9.126], [1.91, 0.841, 3.898], [6.706, 2.714, 1.44], [7.053, 7.73, 10.099], [4.058, 11.47, 7.99], [7.967, 3.06, 9.13], [9.285, 5.664, 10.484], [10.064, 2.269, 7.458], [2.651, 1.064, 9.585], [11.642, 4.235, 9.372], [2.558, 3.938, 1.209], [5.361, 9.522, 3.14], [0.983, 5.844, 2.743], [2.757, 7.585, 10.834]], "Zr": [[8.964, 6.379, 5.483], [5.577, 0.015, 1.699], [2.991, 4.016, 9.571], [8.569, 8.205, 2.642], [1.252, 6.562, 8.339], [11.707, 4.917, 5.968], [7.119, 10.007, 0.14], [0.247, 2.996, 2.515], [2.338, 0.555, 0.667], [6.735, 1.042, 6.724], [4.291, 7.754, 5.432], [9.278, 9.518, 9.585]]}}, "structure_relaxed_by_dft": {"cubic_cell_side_angstrom": 12.077, "positions_angstrom": {"Si": [[11.708, 7.695, 6.34], [4.908, 9.115, 10.756], [9.577, 4.707, 7.846], [0.074, 1.546, 8.814], [1.623, 6.525, 5.208], [8.918, 7.906, 11.924], [8.475, 3.469, 11.629], [3.3, 11.03, 2.789], [6.995, 8.269, 4.889], [10.172, 10.224, 3.572], [4.003, 5.474, 11.566], [0.915, 10.245, 0.047], [9.477, 11.522, 11.43], [8.073, 10.738, 7.185]], "Ta": [[3.677, 5.289, 3.735], [0.002, 9.286, 8.37], [5.314, 3.712, 7.819], [2.346, 8.552, 3.587], [9.577, 9.144, 5.937], [8.129, 5.516, 1.06], [0.072, 10.394, 5.43], [3.446, 6.901, 1.579], [2.443, 10.242, 9.99], [8.464, 0.384, 9.121], [2.866, 10.883, 5.315], [7.489, 10.886, 4.26], [9.371, 2.678, 1.863], [11.097, 0.608, 3.328], [5.581, 1.545, 9.374], [4.688, 11.79, 11.074], [0.834, 2.592, 11.226], [10.684, 11.576, 7.715]], "Ti": [[6.058, 5.753, 5.948], [7.842, 3.66, 6.142], [10.947, 4.191, 0.225], [5.192, 3.224, 4.961], [10.085, 7.135, 8.204], [7.364, 4.341, 3.496], [4.078, 2.427, 2.565], [3.483, 9.571, 0.782], [7.605, 1.56, 3.806], [11.715, 7.892, 10.735], [4.354, 2.57, 11.83], [11.557, 7.949, 3.744], [4.708, 6.311, 8.95], [10.227, 1.91, 10.556], [8.77, 11.901, 1.87], [5.36, 4.738, 1.508], [10.788, 6.808, 1.205], [1.005, 7.982, 1.18], [10.569, 9.7, 0.89], [7.342, 5.748, 8.336], [0.149, 1.311, 5.787], [6.297, 4.573, 10.687], [5.883, 7.182, 0.222], [1.985, 3.581, 4.767], [3.337, 5.071, 6.603], [10.039, 5.245, 3.13], [11.859, 11.511, 10.244], [1.078, 5.594, 11.471], [5.619, 10.141, 6.156], [1.391, 3.277, 7.493], [5.965, 6.787, 3.002], [7.116, 8.248, 7.463], [7.409, 1.045, 11.525], [11.401, 0.677, 0.732], [1.467, 11.66, 7.696], [0.769, 10.573, 2.624], [2.064, 8.847, 6.628], [4.306, 8.85, 8.261], [10.12, 2.885, 4.598], [4.968, 0.246, 4.479], [9.534, 0.122, 5.473], [3.438, 1.72, 6.661], [6.315, 10.649, 9.051], [2.058, 0.96, 3.801], [6.675, 2.651, 1.397], [7.01, 7.684, 10.094], [4.155, 11.618, 7.834], [7.957, 3.016, 9.114], [9.248, 5.662, 10.455], [10.071, 2.278, 7.434], [2.712, 1.11, 9.589], [11.573, 4.207, 9.383], [2.476, 4.095, 1.233], [5.348, 9.468, 3.144], [0.843, 5.755, 2.817], [2.736, 7.628, 10.804]], "Zr": [[8.932, 6.346, 5.573], [5.629, 12.019, 1.745], [2.989, 4.043, 9.614], [8.544, 8.179, 2.647], [1.3, 6.552, 8.333], [11.635, 4.859, 6.048], [7.141, 10.03, 0.1], [0.266, 2.954, 2.508], [2.328, 0.52, 0.632], [6.677, 0.997, 6.666], [4.277, 7.619, 5.464], [9.267, 9.48, 9.53]]}}, "run_times": ["tight r²SCAN relaxation in our DFT code, 6 runs (100 atoms): 29 to 133 s each on 16 vCPUs (AMD EPYC).", "r²SCAN relaxations in our DFT code at a strain of each sign, 26 runs (100 atoms): 66 to 206 s each on 16 vCPUs (AMD EPYC, Intel Xeon)."]}